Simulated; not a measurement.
{"material": "amorphous Ta₀.₉Hf₀.₁O₂.₄₅ on Si₃Ge", "family": "amorphous insulators on silicon, germanium and other cubic channels", "design": {"channel": "Si3Ge", "host": "Ta", "guest": "Hf", "share": 0.1, "nitrogen": 0}, "what": "one cell of amorphous Ta₀.₉Hf₀.₁O₂.₄₅", "formula": "Hf3Ta26O71", "method": "Quenched from the melt with the learned potential PET-MAD, which also gave the vibrations, and relaxed with its cell in r²SCAN (our DFT code). The gap with vibrations is from one snapshot, so its difference from the gap at rest is noisy. A gap is at Γ. It passes over one filled level for every 20 anions, and up to as many empty ones that are spread over fewer than ten atoms. The optical permittivity is from r²SCAN in VASP.", "check_against_measurements": {"summary": "This method failed its check, against internal photoemission from one group on 12 channels and photoemission from seven groups on silicon. Between channels, a change in the insulator's conduction edge over the channel's valence edge was 0.68 eV off (root mean square), where 0.5 was allowed and predicting no change gives 0.70. A change of insulator was 0.69 eV off for electrons, against 0.64, and 0.87 for holes, against 0.92. Without silica, both were about twice as far off as predicting no change. Against internal photoemission, the conduction edges of insulators other than silica lay 0.5 eV too low on silicon, on average, and 0.5 eV too high on germanium. Barriers for holes were 0.7 eV too high on average, and Al₂O₃'s and HfO₂'s on silicon 0.9 to 2.3 eV too high. Nine of the alloy channels weren't compared, SiGe among them. The channel's gap, which the barrier for electrons subtracts, is unchecked, as are the density, the permittivity and the bonds.", "properties": {}}, "caveats": ["By our own rule, a cell is partly crystallised if its cations' strongest Bragg peak is over half a perfect crystal's. Glassy ones have 0.15 to 0.4 of it, and some lie between.", "The hybrid's gaps of these glasses can miss those of real films by about 2 eV either way. Silica's is 9.9 eV against a measured 8.9 (Afanas'ev and Stesmans, 2000)."], "quench_ps": 14.1, "partly_crystallised": false, "density_g_cm3": 6.54, "optical_permittivity_zz": 3.819, "gap_ev": {"r2scan": 3.907, "hse06": 4.975, "dielectric_dependent_pbe0": 5.853, "dielectric_dependent_pbe0_with_vibrations": 5.679}, "cations": {"Hf": {"anions_around": 5.333, "median_bond_angstrom": 2.032}, "Ta": {"anions_around": 5.385, "median_bond_angstrom": 1.942}}, "largest_force_left_ev_angstrom": 0.059, "structure_from_learned_potential": {"lattice_angstrom": [[11.689, 0.0, 0.0], [0.0, 11.689, 0.0], [0.0, 0.0, 11.689]], "sites_fractional": [["O", 0.283, 0.4839, 0.1777], ["O", 0.1178, 0.7747, 0.0533], ["O", 0.991, 0.3472, 0.3418], ["Hf", 0.0602, 0.1918, 0.33], ["Ta", 0.6477, 0.5023, 0.2631], ["O", 0.7416, 0.6073, 0.5631], ["O", 0.9452, 0.6165, 0.9676], ["Ta", 0.6486, 0.0929, 0.9484], ["O", 0.3585, 0.692, 0.3439], ["O", 0.8634, 0.7847, 0.4459], ["Ta", 0.776, 0.0687, 0.4616], ["O", 0.4354, 0.0264, 0.1126], ["O", 0.6743, 0.6161, 0.8334], ["Ta", 0.066, 0.9109, 0.1704], ["O", 0.7238, 0.1913, 0.8395], ["O", 0.0558, 0.0545, 0.2296], ["O", 0.608, 0.7759, 0.4804], ["O", 0.1983, 0.6001, 0.9435], ["O", 0.6633, 0.044, 0.1022], ["O", 0.9099, 0.4318, 0.5561], ["Ta", 0.5619, 0.0001, 0.2244], ["Ta", 0.5313, 0.288, 0.1525], ["O", 0.3698, 0.799, 0.5261], ["O", 0.9137, 0.548, 0.7554], ["O", 0.4973, 0.8272, 0.7454], ["O", 0.1462, 0.5556, 0.7308], ["O", 0.7513, 0.3684, 0.6971], ["O", 0.8, 0.7801, 0.71], ["Ta", 0.3109, 0.0999, 0.0419], ["O", 0.9174, 0.1026, 0.406], ["Ta", 0.0963, 0.202, 0.8412], ["O", 0.4368, 0.9345, 0.319], ["Ta", 0.2665, 0.4946, 0.8336], ["O", 0.3489, 0.0788, 0.8939], ["Hf", 0.9128, 0.6884, 0.3062], ["Ta", 0.0281, 0.4486, 0.7026], ["Ta", 0.404, 0.947, 0.7968], ["O", 0.4834, 0.4331, 0.2212], ["O", 0.5383, 0.1713, 0.2548], ["Ta", 0.2209, 0.3596, 0.0982], ["O", 0.6765, 0.3655, 0.1759], ["O", 0.3023, 0.3961, 0.9545], ["Ta", 0.529, 0.6747, 0.8009], ["Ta", 0.0564, 0.462, 0.4319], ["Ta", 0.3116, 0.8603, 0.3799], ["Ta", 0.7459, 0.4515, 0.5521], ["O", 0.176, 0.1664, 0.6984], ["O", 0.1867, 0.8553, 0.2761], ["O", 0.8869, 0.0639, 0.7201], ["O", 0.5225, 0.636, 0.6423], ["O", 0.9565, 0.1574, 0.9116], ["O", 0.6063, 0.8441, 0.1863], ["O", 0.5336, 0.5746, 0.3654], ["O", 0.7199, 0.4252, 0.3949], ["O", 0.9661, 0.2835, 0.7324], ["O", 0.5721, 0.2286, 0.006], ["O", 0.7782, 0.9885, 0.9201], ["Ta", 0.3573, 0.5121, 0.3258], ["Ta", 0.6338, 0.7384, 0.0671], ["O", 0.2787, 0.8564, 0.8531], ["O", 0.7694, 0.612, 0.2669], ["Ta", 0.8145, 0.2217, 0.7138], ["O", 0.1621, 0.1884, 0.4609], ["O", 0.1963, 0.5044, 0.3693], ["O", 0.4056, 0.5867, 0.8419], ["O", 0.1672, 0.2577, 0.2118], ["O", 0.5453, 0.0112, 0.8653], ["O", 0.7704, 0.7534, 0.9922], ["O", 0.1813, 0.2095, 0.9811], ["O", 0.939, 0.8398, 0.2292], ["O", 0.1085, 0.0236, 0.8443], ["O", 0.0833, 0.4345, 0.0607], ["O", 0.3464, 0.4151, 0.7054], ["O", 0.5259, 0.7596, 0.9541], ["O", 0.9878, 0.6038, 0.4329], ["O", 0.9921, 0.8363, 0.8415], ["O", 0.2085, 0.9745, 0.0574], ["O", 0.0313, 0.6194, 0.2045], ["Ta", 0.132, 0.8762, 0.9236], ["Ta", 0.0735, 0.5998, 0.0501], ["O", 0.3659, 0.2483, 0.11], ["O", 0.3725, 0.5446, 0.5096], ["O", 0.6735, 0.0292, 0.3463], ["O", 0.7565, 0.9478, 0.5581], ["Ta", 0.925, 0.9985, 0.8644], ["O", 0.1262, 0.3691, 0.8231], ["Ta", 0.4736, 0.6814, 0.493], ["Ta", 0.2611, 0.1214, 0.5692], ["O", 0.358, 0.013, 0.6659], ["Hf", 0.8374, 0.6776, 0.8424], ["O", 0.6105, 0.5921, 0.1203], ["O", 0.3792, 0.3701, 0.4005], ["O", 0.748, 0.191, 0.563], ["O", 0.2553, 0.9848, 0.4688], ["Ta", 0.4174, 0.3892, 0.563], ["O", 0.3818, 0.2232, 0.5647], ["O", 0.9982, 0.9535, 0.0214], ["O", 0.12, 0.4091, 0.5696], ["Ta", 0.7543, 0.7783, 0.555], ["O", 0.5728, 0.4057, 0.5712]]}, "structure_after_r2scan": {"lattice_angstrom": [[11.593, -0.245, -0.12], [-0.245, 11.762, -0.077], [-0.12, -0.077, 11.879]], "sites_fractional": [["O", 0.2815, 0.4813, 0.1815], ["O", 0.1137, 0.7766, 0.0487], ["O", 0.987, 0.3396, 0.3472], ["Hf", 0.0594, 0.1892, 0.327], ["Ta", 0.6479, 0.505, 0.2672], ["O", 0.7464, 0.6029, 0.5615], ["O", 0.9496, 0.6107, 0.9615], ["Ta", 0.6434, 0.1027, 0.9533], ["O", 0.3554, 0.6892, 0.3481], ["O", 0.8858, 0.7737, 0.4532], ["Ta", 0.7745, 0.067, 0.4575], ["O", 0.4369, 0.0333, 0.102], ["O", 0.6768, 0.6205, 0.8279], ["Ta", 0.065, 0.9059, 0.17], ["O", 0.7189, 0.1951, 0.844], ["O", 0.063, 0.0468, 0.2346], ["O", 0.6214, 0.7698, 0.4723], ["O", 0.2062, 0.5998, 0.9497], ["O", 0.6688, 0.0675, 0.108], ["O", 0.9107, 0.4307, 0.556], ["Ta", 0.5617, 0.0072, 0.2158], ["Ta", 0.5287, 0.29, 0.1532], ["O", 0.3858, 0.8098, 0.518], ["O", 0.9134, 0.5486, 0.751], ["O", 0.488, 0.8307, 0.7532], ["O", 0.146, 0.5557, 0.7398], ["O", 0.7531, 0.3615, 0.6945], ["O", 0.8033, 0.7786, 0.7058], ["Ta", 0.3091, 0.1042, 0.0351], ["O", 0.9127, 0.1064, 0.3969], ["Ta", 0.095, 0.2, 0.8354], ["O", 0.4333, 0.9328, 0.303], ["Ta", 0.2678, 0.4939, 0.8381], ["O", 0.3435, 0.0837, 0.8889], ["Hf", 0.9283, 0.6843, 0.3099], ["Ta", 0.026, 0.4468, 0.7041], ["Ta", 0.3962, 0.9495, 0.7967], ["O", 0.4816, 0.4304, 0.2248], ["O", 0.535, 0.1759, 0.254], ["Ta", 0.2163, 0.3593, 0.0958], ["O", 0.6758, 0.3731, 0.1773], ["O", 0.3046, 0.4004, 0.9585], ["Ta", 0.5327, 0.6801, 0.7982], ["Ta", 0.0566, 0.4535, 0.4387], ["Ta", 0.3139, 0.8597, 0.3755], ["Ta", 0.7437, 0.4487, 0.5538], ["O", 0.1691, 0.1591, 0.6943], ["O", 0.1842, 0.848, 0.2732], ["O", 0.8728, 0.0584, 0.73], ["O", 0.527, 0.6502, 0.6401], ["O", 0.9558, 0.1576, 0.9109], ["O", 0.6144, 0.8594, 0.1713], ["O", 0.532, 0.5762, 0.3652], ["O", 0.7082, 0.4218, 0.4008], ["O", 0.9638, 0.2784, 0.7312], ["O", 0.564, 0.2349, 0.0059], ["O", 0.7682, 0.9935, 0.9305], ["Ta", 0.3582, 0.5069, 0.3294], ["Ta", 0.644, 0.7424, 0.0659], ["O", 0.2682, 0.859, 0.8518], ["O", 0.7817, 0.6039, 0.2799], ["Ta", 0.8078, 0.2163, 0.7166], ["O", 0.1609, 0.1843, 0.4588], ["O", 0.1983, 0.488, 0.3736], ["O", 0.4095, 0.5875, 0.8369], ["O", 0.157, 0.26, 0.2057], ["O", 0.5389, 0.0149, 0.8707], ["O", 0.7803, 0.7508, 0.9908], ["O", 0.1809, 0.2108, 0.9759], ["O", 0.9368, 0.8351, 0.2295], ["O", 0.0995, 0.0229, 0.8457], ["O", 0.0808, 0.4329, 0.0557], ["O", 0.3414, 0.4169, 0.7067], ["O", 0.5351, 0.7558, 0.9536], ["O", 0.005, 0.5985, 0.4308], ["O", 0.979, 0.8339, 0.8461], ["O", 0.2058, 0.9777, 0.0548], ["O", 0.0378, 0.6207, 0.1994], ["Ta", 0.1243, 0.8795, 0.9239], ["Ta", 0.0772, 0.5981, 0.0477], ["O", 0.3601, 0.2503, 0.112], ["O", 0.3762, 0.5458, 0.5118], ["O", 0.6626, 0.0304, 0.3476], ["O", 0.774, 0.9409, 0.5433], ["Ta", 0.914, 0.9985, 0.8728], ["O", 0.1282, 0.3667, 0.8206], ["Ta", 0.4776, 0.6858, 0.4903], ["Ta", 0.2582, 0.1177, 0.5678], ["O", 0.3526, 0.0136, 0.6661], ["Hf", 0.8447, 0.6792, 0.8386], ["O", 0.6163, 0.6032, 0.1337], ["O", 0.382, 0.3694, 0.4053], ["O", 0.7451, 0.179, 0.5674], ["O", 0.2609, 0.9845, 0.4627], ["Ta", 0.4134, 0.3932, 0.5683], ["O", 0.3776, 0.225, 0.5684], ["O", 0.993, 0.9526, 0.0239], ["O", 0.1212, 0.4089, 0.5776], ["Ta", 0.7681, 0.7728, 0.5507], ["O", 0.5701, 0.4116, 0.5831]]}, "run_times": ["r²SCAN and HSE06 on the channel's crystal in our DFT code (8 atoms): 120 s on 16 vCPUs (Intel Xeon).", "melt, quench and vibrations of the glass with PET-MAD, 6 runs (100 atoms): 1,590 to 1,985 s each on 4 vCPUs (AMD EPYC).", "r²SCAN relaxation of the glass in our DFT code, 6 runs (100 atoms): 165 to 435 s each on 16 vCPUs (AMD EPYC, Intel Xeon).", "levels of the glass in our DFT code, once with HSE06 and twice with dielectric-dependent PBE0, 6 runs (100 atoms): 236 to 501 s each on 16 vCPUs (AMD EPYC).", "melt and quench of the insulator on the channel with PET-MAD, 10 runs (211 atoms): 512 to 1,858 s each on 16 vCPUs (AMD EPYC, Intel Xeon).", "r²SCAN relaxation of the stack in our DFT code, 10 runs (211 atoms): 133 to 450 s each on 16 vCPUs (AMD EPYC, Intel Xeon)."]}